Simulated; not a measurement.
{"conductor": "Ir (fcc)", "space_group": "Fm-3m (225)", "shape": "a free-standing (110) film", "atoms_in_the_bare_cut's_repeat": "Ir5", "cover_on_the_upper_face": "N", "nominal_thickness_nm_at_r²SCAN's_lattice": 0.68, "series": ["The (110) films of Ir (fcc), with N on the upper face", "Covers on the 0.68 nm (110) film of Ir (fcc)"], "about": "The ballistic conductance counts the channels that are open along the current, with the atoms at rest. It's the most that this perfect periodic structure could pass, with ideal contacts, and isn't a resistivity: a real line conducts far less once it's longer than a mean free path, and roughness can scatter its surface's states most.", "method": "Plane-wave PAW DFT in VASP, in r²SCAN, PBEsol, RPBE and PBEsol+SOC, at 450 eV, with the datasets N and Ir, about 13 Å of vacuum and no dipole correction. The structure is r²SCAN's, and in PBEsol and RPBE it's scaled evenly to that method's own bulk volume, without being relaxed again. PBEsol+SOC adds spin–orbit coupling to PBEsol's converged potential, without further self-consistency. The self-consistent run, which gives the work function, has a Gaussian smearing of 0.06 eV, and k-points that span 60 Å or more. In its fixed potential we took the bands and their slopes at 1724 k-points in r²SCAN, on a mesh that is 3 times as fine near the Fermi level. Our own script then continued each level linearly across its cell of that mesh, found the chemical potential at 300 K, and averaged the number of open channels over the electrons' energies. The bulk's values are calculated likewise, along the same direction. The nominal thickness is that of a layer that holds the conductor's atoms at the bulk's mean volume for an atom. The adsorption energy is over the bare film and half of a molecule of N2, at 0 K and with no zero-point energy, so a negative one binds. 1 fΩ m² is 10⁻¹⁵ Ω m², and one quantum is 77.5 µS.", "structure_found_by": "It's a flat cut through the crystal. It keeps r²SCAN's bulk lattice along its plane, in the shortest repeat. PBEsol relaxed all its atoms, both as cut and from a shaken start with no symmetry. The shaken one ended no lower, to within 4 meV, so r²SCAN then relaxed the other. Longer repeats and other packings weren't searched, so it needn't be the lowest form, and a real film might reconstruct or break up. One N atom in each repeat was then set on the upper face at 6 places in turn, and the whole film was shaken and relaxed in PBEsol. Those ended up to 0.41 eV apart, and r²SCAN relaxed the lowest, in any symmetry that it nearly had and that cost it no energy. It did the same for the next that was over 0.02 eV higher, and this is the lower of the two. Other coverages, other orders and starts beneath the face weren't tried. The cover has one atom in each repeat of the bare film, or 9.5 per nm². It's perfectly ordered, so it changes the bands but scatters nothing. Its atoms lie 2.7 Å apart, in rows that are 3.9 Å apart and run at 0° to [1-10] and 90° to [001]. r²SCAN's relaxation has 0.1 eV of smearing, and k-points that span 40 Å or more. With those it also tried a start with parallel moments and one with mixed signs. No moment of 0.1 μB stayed that lowers the cell by 3 meV, so the final runs start with no spin. The bare film, with which it's compared, is magnetic.", "tests": "Our sums gave free electrons' exact conductance within 1% in one, two and three dimensions, but they can miscount at a node or a small gap, usually upwards, unless the mesh there is very fine. Several metals' bulk conductances are within about 1% of those that a second code, our DFT code, gave by another method, and CoSi's and CuAl2's within 3%. A finer mesh moved most tested bulks' by at most about 1%. In seven films, of Cu, Ru, Mo, NiAl, MoP, CoSi and NbAs, a cutoff of 600 eV, 5 Å more vacuum, denser k-points or a finer mesh for the bands moved r²SCAN's conductance by at most 1.1%, its excess energy by 0.4% and its work function by 0.03 eV (0.7%). ", "lab_check": "The conductance hasn't been checked against measurements. The work functions missed our check, on 24 clean faces of ten elements, in films of 1.5 nm or more, against Derry, Kern and Worth's recommended values (as arXiv:1902.07811 quotes them). On average r²SCAN's were 0.28 eV (5.9%) off, PBEsol's 0.20 eV (4.2%) and RPBE's 0.41 eV (8.7%), mostly too low, where our mark was 5%. Their changes between faces were 38 to 43% off, against a mark of 35%, though about 89% had the right sign.", "doubts": ["Some of these results are doubtful; see the notes after them."], "results": {"r²SCAN": {"ballistic_conductance_along": {"[1-10]": {"in_quanta_of_2e2_over_h_per_nm_of_width": 11.1, "per_area_of_the_cross_section_per_fOhm_m2": 1.26, "the_bulk's_per_fOhm_m2": 2.01, "over_the_bulk's": 0.63, "over_the_bare_film's": 0.86, "quanta_with_the_chemical_potential_shifted_by_eV": {"-0.2": 11.1, "-0.1": 11.2, "+0.1": 12.3, "+0.2": 12.8}, "conductivity_over_the_bulk's_if_all_states_had_one_lifetime": 0.435}, "[001]": {"in_quanta_of_2e2_over_h_per_nm_of_width": 7.91, "per_area_of_the_cross_section_per_fOhm_m2": 0.9, "the_bulk's_per_fOhm_m2": 2.02, "over_the_bulk's": 0.445, "over_the_bare_film's": 0.688, "quanta_with_the_chemical_potential_shifted_by_eV": {"-0.2": 7.73, "-0.1": 8.92, "+0.1": 7.49, "+0.2": 7.27}, "conductivity_over_the_bulk's_if_all_states_had_one_lifetime": 0.161}}, "the_bulk's_density_of_states": 0.876, "mean_of_the_two_faces'_work_functions_eV": 5.07, "adsorption_energy_eV_per_atom": 0.62}, "PBEsol": {"lengths_scaled_by": 0.9951, "ballistic_conductance_along": {"[1-10]": {"in_quanta_of_2e2_over_h_per_nm_of_width": 11.4, "per_area_of_the_cross_section_per_fOhm_m2": 1.3, "the_bulk's_per_fOhm_m2": 2.04, "over_the_bulk's": 0.638, "over_the_bare_film's": 0.757, "quanta_with_the_chemical_potential_shifted_by_eV": {"-0.2": 11.0, "-0.1": 11.7, "+0.1": 12.3, "+0.2": 12.8}, "conductivity_over_the_bulk's_if_all_states_had_one_lifetime": 0.429}, "[001]": {"in_quanta_of_2e2_over_h_per_nm_of_width": 9.06, "per_area_of_the_cross_section_per_fOhm_m2": 1.04, "the_bulk's_per_fOhm_m2": 2.06, "over_the_bulk's": 0.503, "over_the_bare_film's": 0.712, "quanta_with_the_chemical_potential_shifted_by_eV": {"-0.2": 7.7, "-0.1": 9.32, "+0.1": 8.03, "+0.2": 7.64}, "conductivity_over_the_bulk's_if_all_states_had_one_lifetime": 0.182}}, "density_of_states_at_the_chemical_potential_per_eV_and_atom_of_the_conductor": 1.44, "the_bulk's_density_of_states": 0.895, "mean_of_the_two_faces'_work_functions_eV": 5.16, "adsorption_energy_eV_per_atom": 0.35}, "RPBE": {"lengths_scaled_by": 1.0091, "ballistic_conductance_along": {"[1-10]": {"in_quanta_of_2e2_over_h_per_nm_of_width": 11.2, "per_area_of_the_cross_section_per_fOhm_m2": 1.26, "the_bulk's_per_fOhm_m2": 1.99, "over_the_bulk's": 0.633, "over_the_bare_film's": 0.776, "quanta_with_the_chemical_potential_shifted_by_eV": {"-0.2": 10.8, "-0.1": 11.4, "+0.1": 12.3, "+0.2": 12.6}, "conductivity_over_the_bulk's_if_all_states_had_one_lifetime": 0.43}, "[001]": {"in_quanta_of_2e2_over_h_per_nm_of_width": 8.36, "per_area_of_the_cross_section_per_fOhm_m2": 0.943, "the_bulk's_per_fOhm_m2": 2.01, "over_the_bulk's": 0.469, "over_the_bare_film's": 0.693, "quanta_with_the_chemical_potential_shifted_by_eV": {"-0.2": 7.37, "-0.1": 9.01, "+0.1": 7.75, "+0.2": 7.49}, "conductivity_over_the_bulk's_if_all_states_had_one_lifetime": 0.17}}, "density_of_states_at_the_chemical_potential_per_eV_and_atom_of_the_conductor": 1.51, "the_bulk's_density_of_states": 0.967, "mean_of_the_two_faces'_work_functions_eV": 4.93, "adsorption_energy_eV_per_atom": 0.91}, "PBEsol+SOC": {"lengths_scaled_by": 0.9951, "ballistic_conductance_along": {"[1-10]": {"in_quanta_of_2e2_over_h_per_nm_of_width": 10.8, "per_area_of_the_cross_section_per_fOhm_m2": 1.24, "the_bulk's_per_fOhm_m2": 1.94, "over_the_bulk's": 0.638, "over_the_bare_film's": 0.931, "quanta_with_the_chemical_potential_shifted_by_eV": {"-0.2": 11.1, "-0.1": 11.5, "+0.1": 11.2, "+0.2": 11.2}, "conductivity_over_the_bulk's_if_all_states_had_one_lifetime": 0.398}, "[001]": {"in_quanta_of_2e2_over_h_per_nm_of_width": 6.74, "per_area_of_the_cross_section_per_fOhm_m2": 0.771, "the_bulk's_per_fOhm_m2": 1.95, "over_the_bulk's": 0.396, "over_the_bare_film's": 0.728, "quanta_with_the_chemical_potential_shifted_by_eV": {"-0.2": 6.97, "-0.1": 7.6, "+0.1": 6.47, "+0.2": 5.93}, "conductivity_over_the_bulk's_if_all_states_had_one_lifetime": 0.143}}, "density_of_states_at_the_chemical_potential_per_eV_and_atom_of_the_conductor": 1.13, "the_bulk's_density_of_states": 0.91}}, "agreement_on_the_conductance_per_area": {"[1-10]": {"range_across_methods_as_percent_of_their_mean": 5, "it_is": "below the bulk's in every method"}, "[001]": {"range_across_methods_as_percent_of_their_mean": 29, "it_is": "below the bulk's in every method"}}, "inside_the_film": {"about": "In r²SCAN. The shares of the conductance along [1-10] weigh each state by its projections on the atoms' spheres, which favour d orbitals.", "layers": 5, "spacings_of_the_top_layers_in_the_bulk_and_here_A": [[1.362, 1.266], [1.362, 1.438], [1.362, 1.388]], "the_cover": {"atoms_per_nm2": 9.5, "height_over_the_conductor's_highest_atom_A": 0.66, "bonds_within_1.25_times_its_shortest_A": {"Ir": [1.99, 1.99, 2.01]}, "percent_of_the_conductance": 1.8}, "percent_of_the_conductance_by_layer_from_the_top": [["Ir", 17.9], ["Ir", 19.9], ["Ir", 14.8], ["Ir", 21.8], ["Ir", 23.8]]}, "structure_in_r²SCAN": {"repeat_A": [[2.724, 0.0, 0.0], [0.0, 3.8524, 0.0]], "currents'_directions": {"[1-10]": [1.0, 0.0, 0.0], "[001]": [0.0, 1.0, 0.0]}, "atoms_A": [["Ir", 0.007, -0.031, 7.597], ["Ir", 1.369, 1.886, 8.779], ["Ir", 0.007, -0.098, 10.166], ["Ir", 1.369, 1.947, 11.604], ["Ir", 0.007, 0.081, 12.87], ["N", 1.369, 1.372, 13.53]]}, "notes_on_the_results": {"doubts": ["In r²SCAN the cover is unstable to its molecules at this coverage.", "Of the bare film. It has moments in r²SCAN, unlike the bulk in these runs. r²SCAN tends to overestimate a metal's moments, so they may be too large or spurious.", "Of the bare film. The methods differ by over half on the largest moment, which is part of their spread."]}, "run_times": ["r²SCAN relaxation of a bulk crystal, in VASP, 2 runs (1 atoms): 13 to 29 s each on 16 vCPUs (AMD EPYC).", "r²SCAN bands of a bulk crystal, in VASP (1 atoms): 200 s on 16 vCPUs (AMD EPYC).", "PBEsol relaxation of a bulk crystal, in VASP, 2 runs (1 atoms): 6 to 26 s each on 16 vCPUs (AMD EPYC).", "PBEsol bands of a bulk crystal, in VASP (1 atoms): 95 s on 16 vCPUs (AMD EPYC).", "RPBE relaxation of a bulk crystal, in VASP, 2 runs (1 atoms): 7 to 15 s each on 16 vCPUs (AMD EPYC).", "RPBE bands of a bulk crystal, in VASP (1 atoms): 379 s on 16 vCPUs (AMD EPYC).", "PBEsol bands with spin–orbit coupling of a bulk crystal, in VASP (1 atoms): 740 s on 16 vCPUs (AMD EPYC).", "PBEsol relaxation of a film, in VASP, 10 runs (5 to 6 atoms): 27 to 599 s each on 16 vCPUs (AMD EPYC, Intel Xeon).", "r²SCAN relaxation of a film, in VASP, 5 runs (5 to 6 atoms): 259 to 556 s each on 16 vCPUs (AMD EPYC).", "r²SCAN single point of a film, in VASP, 8 runs (5 to 6 atoms): 259 to 745 s each on 16 vCPUs (AMD EPYC, Intel Xeon).", "r²SCAN bands of a film, in VASP, 2 runs (5 to 6 atoms): 3,649 to 5,635 s each on 16 vCPUs (AMD EPYC).", "r²SCAN single point of a bulk crystal, in VASP (1 atoms): 80 s on 16 vCPUs (AMD EPYC).", "PBEsol bands of a film, in VASP, 2 runs (5 to 6 atoms): 1,004 to 2,188 s each on 16 vCPUs (AMD EPYC, Intel Xeon).", "PBEsol single point of a film, in VASP, 2 runs (5 atoms): 117 to 173 s each on 16 vCPUs (Intel Xeon).", "PBEsol single point of a bulk crystal, in VASP (1 atoms): 35 s on 16 vCPUs (Intel Xeon).", "RPBE bands of a film, in VASP, 2 runs (5 to 6 atoms): 1,326 to 2,094 s each on 16 vCPUs (AMD EPYC).", "RPBE single point of a film, in VASP, 2 runs (5 atoms): 152 to 166 s each on 16 vCPUs (AMD EPYC).", "RPBE single point of a bulk crystal, in VASP (1 atoms): 23 s on 16 vCPUs (Intel Xeon).", "PBEsol bands with spin–orbit coupling of a film, in VASP, 2 runs (5 to 6 atoms): 4,944 to 6,023 s each on 16 vCPUs (AMD EPYC).", "r²SCAN relaxation of a molecule, in VASP, 2 runs (2 atoms): 21 to 35 s each on 16 vCPUs (AMD EPYC).", "r²SCAN single point of a molecule, in VASP (2 atoms): 20 s on 16 vCPUs (AMD EPYC).", "PBEsol relaxation of a molecule, in VASP, 2 runs (2 atoms): 8 to 25 s each on 16 vCPUs (AMD EPYC, Intel Xeon).", "PBEsol single point of a molecule, in VASP (2 atoms): 11 s on 16 vCPUs (AMD EPYC).", "RPBE relaxation of a molecule, in VASP, 2 runs (2 atoms): 7 to 18 s each on 16 vCPUs (AMD EPYC, Intel Xeon).", "RPBE single point of a molecule, in VASP (2 atoms): 19 s on 16 vCPUs (AMD EPYC)."]}